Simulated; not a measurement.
{"formula": "YNiRhIn", "space_group": "F-43m", "property": "relaxed structure and formation energy", "method": {"name": "r²SCAN", "program": "dft", "known_error": "On magnetic metals in our tests, it missed measured formation enthalpies by 0.08 eV per atom and volumes by 2% on average. Its competing phases and elements may have used any of our builds. Put on one zero, their energies agreed within 0.13 meV per atom in nine of ten, but about one magnetic run in fifty ended in another state."}, "notes": ["A learned potential took the relaxation's first steps, and DFT finished it. No distortion of lower symmetry was looked for, except any that an order of spins or orbitals brings, so the crystal may be unstable against one.", "The hull is built from a list of measured and predicted phases of these elements, in the same method. Most of those were relaxed by a learned potential and then loosely by DFT, which in a few left the potential's cell as it was.", "In our tests the cohesive energies of 22 transition metals missed by 0.4 eV per atom on average, and a compound carries its elements' errors in proportion.", "The states at the Fermi level are averaged over about 0.1 eV.", "The formation energy is relative to hcp Y (ferromagnetic in r²SCAN, unlike the real metal; the moments lower that metal by about 40 meV per Y atom), ferromagnetic fcc Ni, fcc Rh and tetragonal In.", "Our list of phases has no other structure of this formula, so none was compared."], "caution": "Some of these results are doubtful; see the notes after them.", "structure": {"cell": {"a": 6.556}, "sites": [["Y", "4a", 0, 0, 0], ["Ni", "4c", 0.25, 0.25, 0.25], ["Rh", "4d", 0.75, 0.75, 0.75], ["In", "4b", 0.5, 0.5, 0.5]], "relaxed_in": "r²SCAN", "before_relaxation": {"source": "a calculated one from the Open Quantum Materials Database", "space_group": "F-43m", "cell": {"a": 6.604}, "sites": [["Y", "4a", 0, 0, 0], ["Ni", "4c", 0.25, 0.25, 0.25], ["Rh", "4d", 0.75, 0.75, 0.75], ["In", "4b", 0.5, 0.5, 0.5]]}}, "values": {"formation_energy_eV_per_atom": -0.538, "energy_above_hull_meV_per_atom": 114, "cohesive_energy_eV_per_atom": 4.69, "band_gap_eV": 0.0, "states_at_fermi_level_per_eV_per_atom": 0.82, "unenhanced_sommerfeld_coefficient_mJ_per_K2_per_mol_of_atoms": 1.93, "density_g_per_cm3": 8.61, "volume_Å3_per_atom": 17.61, "magnetic_order": "ferromagnetic", "kind_of_order_is_decided_in_this_method": false, "net_moment_μB_per_formula_unit": 0.57, "dimensions_of_bonding": 3, "is_polar": false, "nearest_neighbours_Å": {"Ni–In": 2.84, "Y–Ni": 2.84, "Y–Rh": 2.84}, "neighbours": {"Y": "4 Rh at 2.84 Å, 4 Ni at 2.84 Å and 6 In at 3.28 Å", "Ni": "4 Y at 2.84 Å, 4 In at 2.84 Å and 6 Rh at 3.28 Å", "Rh": "4 Y at 2.84 Å, 4 In at 2.84 Å and 6 Ni at 3.28 Å", "In": "4 Ni at 2.84 Å, 4 Rh at 2.84 Å and 6 Y at 3.28 Å"}, "lowest_mixture_of_other_formulas": [{"formula": "YNi4In", "space_group": "F-43m", "share_of_atoms": 0.375, "formation_energy_eV_per_atom": -0.362, "structure_is_by_analogy": true}, {"formula": "YRhIn", "space_group": "Pnma", "share_of_atoms": 0.375, "formation_energy_eV_per_atom": -0.839, "structure_is_by_analogy": true}, {"formula": "YRh2In", "space_group": "Fm-3m", "share_of_atoms": 0.25, "formation_energy_eV_per_atom": -0.81, "structure_is_from": "the Materials Project"}], "energy_above_that_mixture_meV_per_atom": 114}, "notes_on_the_results": {"notes": ["The magnetic order is undecided, since the lowest states are too close to rank with confidence. DFT often gives a metal weak moments that the real one lacks, so this one's may not be real."]}, "run_times": {"relaxation_and_ground_state": ["The learned potential PET-OMat, first guess at the structure, which DFT may not use (4 atoms): 11 s on 4 vCPUs (AMD EPYC).", "r²SCAN single point, 12 runs: from 6 s (4 atoms, 432 k-points, light settings) to 78 s (8 atoms, 216 k-points, spin-polarised, light settings) on 4 vCPUs (Intel Xeon), summing to 6.1 min.", "r²SCAN relaxation, 3 runs (4 atoms, 4 steps): from 13 s (8×8×8 k-mesh) to 36 s (14×14×14 k-mesh) on 4 vCPUs (Intel Xeon), summing to 81 s.", "r²SCAN relaxation, 2 runs (4 atoms, 14×14×14 k-mesh, spin-polarised): 8 s (4 steps) and 11 s (2 steps) on 16 vCPUs.", "r²SCAN single point, 2 runs (8 atoms, 256 k-points, spin-polarised, light settings): 47 to 50 s each on 4 vCPUs (Intel Xeon).", "r²SCAN single point with band energies (4 atoms, 14×14×14 k-mesh, bands at 108 k-points, spin-polarised): 45 s on 4 vCPUs (Intel Xeon).", "Together these used 45 vCPU-minutes."]}}